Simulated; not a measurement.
{"formula": "BaMgBiF", "space_group": "P4/nmm", "property": "point defect", "of": {"defect": "Bi vacancy"}, "method": {"name": "HSE06 supercell at one k-point, with the atoms held where r²SCAN+rVV10 left them after a search in PBEsol, and corrected for its size", "program": "VASP 6.6.1, with our DFT code for the band gap and the permittivities, and pydefect 0.10.1 for the correction", "known_error": "Seven anion vacancies' levels were 0.5 eV from measured ones on average."}, "notes": ["Charges from +3 to −3 were calculated, in a supercell of 48 atoms whose images lie 10.4 Å apart. There, at one mean-value k-point, away from Γ, VASP relaxed 20 defect structures with PBEsol, and then, with r²SCAN+rVV10, the best at each charge that the defect held. A relaxation stops, often at its first step in the second functional, once it is predicted to gain under 4 meV more in the first or 8 meV in the second, and that gain is counted. One that runs out of steps may have up to 50 meV left. The size correction (after Kumagai and Oba) uses a static permittivity of 14.4 to 15.7 by axis.", "The remaining notes are on the crystal's structure and ground state.", "Without spin–orbit coupling, the gap in r²SCAN+rVV10 of a compound of Pb, Bi or Po can be far wider than the real one, as it is in PbTe and Bi₂Te₃.", "With spin–orbit coupling a gap in r²SCAN+rVV10 is usually too narrow, so it needn't be nearer the real one than the gap without."], "caution": "Some of these results are doubtful; see the notes after them.", "values": {"host_band_gap_eV": 1.5, "stable_charges": [2, 1, 0], "transition_levels": [{"charges": "+2/+1", "above_valence_band_eV": 0.06, "below_conduction_band_eV": 1.44}, {"charges": "+1/0", "above_valence_band_eV": 1.18, "below_conduction_band_eV": 0.32}]}, "structure": {"origin_choice": 2, "cell": {"a": 4.656, "c": 9.748}, "sites": [["Ba", "2c", 0.25, 0.25, 0.3655], ["Mg", "2a", 0.75, 0.25, 0], ["Bi", "2c", 0.25, 0.25, 0.8156], ["F", "2b", 0.75, 0.25, 0.5]], "relaxed_in": "r²SCAN+rVV10", "starting_structure": "a calculated one, made by putting other elements into a structure from the Materials Project or the Crystallography Open Database and relaxing it with the learned potential PET-OMat"}, "ground_state": {"method": "r²SCAN+rVV10", "program": "our DFT code", "energy_above_hull_meV_per_atom": 0, "magnetic_order": "none"}, "notes_on_the_results": {"notes": ["VASP then ran HSE06 on five of the defect's structures and on the perfect cell, with the atoms held. Those are the states that were stable in r²SCAN or might become so, and the hybrid hasn't tested any other charge. The valence-band top is the perfect cell's highest level, moved by r²SCAN's step from its k-point to the true top, and the gap of 1.5 eV is HSE06's by our DFT code. These values leave out spin–orbit coupling, which narrows the ground state's gap by 0.56 eV.", "As the Fermi level rises through the gap, the defect's charge goes from +2 to +1, then 0. (+2/+1) lies 0.06 eV above the valence-band top and 1.44 eV below the conduction-band bottom. (+1/0) lies 1.18 eV above the valence-band top and 0.32 eV below the conduction-band bottom. No negative state was found to be stable in the gap (though the crossing (0/−1) lies only 0.10 eV inside the conduction band).", "Counting from the valence-band top, the study from r²SCAN+rVV10's energies, in the same gap, has (+2/+1) at 0.07 eV; (+1/0) at 1.14 eV.", "At a charge of +2, with one unpaired electron and 64% of the atoms' spin on six Bi, its 4 nearest Mg (at first 2.94 Å away) move about 0.1 Å outwards. At a charge of +1, its 4 nearest Mg (at first 2.94 Å away) move about 0.05 Å inwards. At a charge of 0, with one unpaired electron and 53% of the atoms' spin on two Mg and two Bi, its 4 nearest Mg (at first 2.94 Å away) move about 0.15 Å inwards.", "That near the valence-band top, and at so high a charge, (+2/+1) may not lie in the gap at all, given the error of the correction for the cell's size."]}, "run_times": {"this_property": ["Our DFT code, r²SCAN single point, 2 runs (8 atoms): 9 s (75 k-points) and 16 s (192 k-points) on 4 vCPUs (AMD EPYC).", "Our DFT code, r²SCAN single point with band energies, 2 runs (8 atoms, 75 k-points): 7 s (bands at 3 k-points) and 25 s (bands at 58 k-points) on 4 vCPUs (AMD EPYC).", "Our DFT code, HSE06 single point (8 atoms, 64 k-points): 24 s on 16 vCPUs (AMD EPYC).", "Our DFT code, r²SCAN single point with band energies (8 atoms, 147 k-points, bands at 4 k-points): 11 s on 4 vCPUs (AMD EPYC).", "Our DFT code, r²SCAN DFPT Γ-point phonons, permittivity and Born charges with their ground state (8 atoms, 100 k-points, 500-point k-mesh for the density and further k-points of its own for the field's response): 59 s on 16 vCPUs (AMD EPYC).", "pydefect, finite-size charge corrections, 28 runs: 2 to 3 s each on 4 vCPUs, summing to 63 s.", "Its runs, timed or not, include those on the perfect crystal, and the semilocal search for the defect's structures."]}}